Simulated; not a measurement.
{"formula": "Si", "crystal": "Si", "space_group": "Fd-3m", "property": "how much a point defect lowers the lattice thermal conductivity", "of": {"defect": "O on Si's site", "site": "8a (0.125, 0.125, 0.125)", "charge": -1, "unpaired_electrons": 1, "guest's_distance_from_that_site_in_r²SCAN_Å": 1.11, "masses_amu": {"O": 16.0, "Si": 28.1}, "1e20_per_cm3_as_percent_of_the_atoms": 0.2}, "series": ["Defects on Si's site in Si, at a charge of −1, as scatterers of heat", "O on Si's site in Si, at each charge, as a scatterer of heat", "O on Si's site in different crystals, at a charge of −1, as a scatterer of heat"], "method": {"programs": "VASP 6.6.1 for the forces, phono3py 4.13 for three-phonon scattering and the Boltzmann equation, FourPhonon 1.3 for four-phonon scattering, and our own scripts for the sum over the three lowest branches, isotope scattering (by Tamura's formula), relaxations, force constants and T-matrix", "steps": ["The defect's spin and starting structure were taken from a separate search of ours in VASP, among several structures. By that search's energies in r²SCAN, set against HSE06's band edges, this is its stable charge for Fermi levels from 0.89 to 1.14 eV above the valence-band top, in a gap of 1.14 eV.", "It was relaxed in r²SCAN in supercells of 64 and 216 sites, and from r²SCAN's structure in HSE06 and in PBEsol in 64, each at that method's own lattice constants, in a uniform background charge, with its spin held. Since one k-point can distort a defect in the small supercell, r²SCAN relaxed it there with 4 symmetric ones, and the force that one alone then leaves was taken out of the other two methods' relaxations. Its distances and stretching constants are given for the large supercell in r²SCAN, and for the small one in the other two. ", "In each of those, force constants were calculated for the guest and its first neighbours, and for any far-moved or spin-bearing atoms and their neighbours, by moves of ±0.02 Å, with symmetry used for equivalent atoms. In r²SCAN's small supercell that was done for the nearest 19 atoms, out to about the second neighbours, and every method takes the outer ones' part from there. HSE06 and PBEsol take the change from the small supercell to the large one from r²SCAN. Further out, to about 11 Å, the change in the force constants comes from the defect's strain and the pure crystal's third-order constants.", "Each phonon's rate of scattering is the T-matrix's, which holds to all orders for one defect in an endless crystal (after Mingo and others, 2010). It's averaged over the defect's orientations, multiplied by the concentration, and added to the phonon's other rates. A rate that is given for a frequency is a weighted mean over the phonons within about 12% of it, each scaled to it as the fourth power (or within about 20% and as the square, for the pure crystal's). So near a sharp resonance it can be far from the rate at that very frequency. Mass and bonds interfere, so their separate parts don't add up to the whole. A resonance here is a frequency at which one scattering channel's phase shift rises through an odd multiple of π/2, where that channel scatters as strongly as it can. It may be sharp or very broad, and is counted only if the shift goes on by at least 0.1π before it falls back. The shifts are found with the crystal's spectrum smoothed over about 0.2% of its highest frequency, so a resonance that needs a sharper feature of that spectrum, such as a flat band's edge, isn't counted. In 200 tests on coarser grids of frequencies and wavevectors, 96% gave the same result within 3%. In the others the lowest resonance moved by up to 60%, or was found on only one grid.", "The pure crystal was relaxed in each method, at 0 K and with no thermal expansion. HSE06's was relaxed in r²SCAN with the hybrid's change in the forces and stress added, as found in a supercell of 64 atoms.", "Its harmonic force constants come from moving each atom by ±0.02 Å, in r²SCAN in a supercell of 216 atoms. HSE06's and PBEsol's are those, plus the method's own difference from r²SCAN in 64 atoms. Each supercell has one k-point, away from Γ, and a cutoff of 420 eV.", "Its third- and fourth-order constants were fitted to the forces in small, randomly shaken supercells, in r²SCAN and in PBEsol. HSE06 has no fit of its own. It takes r²SCAN's, with the third order multiplied by 1.02, the ratio of the two methods' cubic forces in one shaken supercell.", "The conductivity is the lattice's alone, with three-phonon, four-phonon and natural isotope scattering, and is a mean over directions unless one is named. Relaxation times were summed over a mesh of 29,791 wavevectors, except in the three lowest branches, which our own script summed over 6,000 distinct ones that crowd towards Γ. There the three- and four-phonon rates are interpolated, with the three-phonon ones near Γ calculated on meshes two and four times as fine. For longer waves than were calculated, both are taken to fall as the square of the frequency. What the full solution of the Boltzmann equation adds to the relaxation times' result was taken from a mesh of 9,261 wavevectors, and the tunnelling between branches was added."], "known_error": "This method missed our pass mark against measurements at 300 K. For 11 impurities that give few free carriers, r²SCAN's added thermal resistivity is typically off by a factor of 1.6, either way, where the mark was 1.5. The worst three are off by 2.5 to 3, and the conductivity itself typically by 22%. Of 21 pairs of their samples that differ clearly, 15 are in the right order. A twelfth impurity gave no result. It's much worse for dopants that give free carriers. For five in Si, 3C-SiC and GaN, the measured added resistivity is typically four times r²SCAN's, and can be far more, probably because the carriers' own scattering is left out. So these values aren't those of a crystal with that many free carriers. The change in the force constants is cut off beyond the nearest atoms, in every method alike. Against r²SCAN's own forces for a frozen sound wave, on ten dopants, that put the bonds' part of the scattering off by about 10% in the middle of the acoustic band, and by a typical factor of 1.5 (2.7 at worst) at the lowest frequencies tested, either way. Against published calculations of 12 defects, r²SCAN's added resistivity is within 40% for nine. For three shallow dopants it's about two to four times smaller than theirs, which we haven't explained."}, "results": {"r²SCAN": {"mean_conductivity_at_300_K_without_free_carriers_W_per_m_K": {"pure": 159, "1e17 per cm³": 158, "1e18 per cm³": 152, "1e19 per cm³": 121, "1e20 per cm³": 59.1, "1e21 per cm³": 18.6}, "defects_per_cm3_that_lower_it_by": {"a tenth": 2.9e+18, "half": 4.8e+19}, "with_1e20_defects_per_cm3": {"fall_at_300_K_percent": 63, "added_thermal_resistivity_at_300_K_m_K_per_kW": 11, "conductivity_at_300_K_with_part_of_the_scattering_W_per_m_K": {"the change of mass alone": 147, "the change of the bonds alone": 58.4}, "other_conductivities_W_per_m_K": {"at 200 K": {"pure": 285, "with_defects": 82.4}, "at 400 K": {"pure": 110, "with_defects": 47.9}, "at 600 K": {"pure": 67.1, "with_defects": 35.2}, "with boundaries that limit free paths to 20 nm, at 300 K": {"pure": 17.9, "with_defects": 11.8}, "with boundaries that limit free paths to 100 nm, at 300 K": {"pure": 46.2, "with_defects": 20.0}, "with boundaries that limit free paths to 1000 nm, at 300 K": {"pure": 95.0, "with_defects": 30.0}}, "below_which_half_of_the_heat_is_carried_by_relaxation_times_at_300_K": {"frequency_THz": {"pure": 3.1}, "free_path_nm": {"pure": 370}}, "mean_scattering_rates_of_phonons_at_300_K_per_ns": {"1 THz": {"by_the_defects": 0.38, "by_their_mass_alone": 0.0048, "by_their_bonds_alone": 0.39, "in_the_pure_crystal": 0.95}, "1.5 THz": {"by_the_defects": 2.5, "by_their_mass_alone": 0.025, "by_their_bonds_alone": 2.6, "in_the_pure_crystal": 2.5}, "2 THz": {"by_the_defects": 12, "by_their_mass_alone": 0.084, "by_their_bonds_alone": 14, "in_the_pure_crystal": 5.5}, "3 THz": {"by_the_defects": 240, "by_their_mass_alone": 0.58, "by_their_bonds_alone": 220, "in_the_pure_crystal": 14}, "4 THz": {"by_the_defects": 160, "by_their_mass_alone": 3.6, "by_their_bonds_alone": 160, "in_the_pure_crystal": 41}, "6 THz": {"by_the_defects": 150, "by_their_mass_alone": 12, "by_their_bonds_alone": 160, "in_the_pure_crystal": 53}}}, "lowest_resonance": {"frequency_THz": 2.9}, "the_guest's_neighbours": [{"to": "2 Si", "distance_Å": 1.68, "stretching_constant_eV_per_Å2": 17.7}, {"to": "2 Si", "distance_Å": 3.05, "stretching_constant_eV_per_Å2": 0.8}], "Si's_neighbours_in_the_pure_crystal": [{"to": "4 Si", "distance_Å": 2.36, "stretching_constant_eV_per_Å2": 7.8}], "principal_stiffnesses_against_moving_that_atom_alone_eV_per_Å2": {"O": [2.3, 4.9, 37.8], "Si in the pure crystal": [13.8, 13.8, 13.8]}}, "HSE06": {"mean_conductivity_at_300_K_without_free_carriers_W_per_m_K": {"pure": 167, "1e17 per cm³": 167, "1e18 per cm³": 160, "1e19 per cm³": 126, "1e20 per cm³": 61.0, "1e21 per cm³": 19.0}, "defects_per_cm3_that_lower_it_by": {"a tenth": 2.7e+18, "half": 4.5e+19}, "with_1e20_defects_per_cm3": {"fall_at_300_K_percent": 64, "added_thermal_resistivity_at_300_K_m_K_per_kW": 10, "conductivity_at_300_K_with_part_of_the_scattering_W_per_m_K": {"the change of mass alone": 155, "the change of the bonds alone": 60.2}, "other_conductivities_W_per_m_K": {"at 200 K": {"pure": 302, "with_defects": 85.0}, "at 400 K": {"pure": 116, "with_defects": 49.6}, "at 600 K": {"pure": 70.9, "with_defects": 36.6}, "with boundaries that limit free paths to 20 nm, at 300 K": {"pure": 18.1, "with_defects": 11.9}, "with boundaries that limit free paths to 100 nm, at 300 K": {"pure": 46.6, "with_defects": 20.0}, "with boundaries that limit free paths to 1000 nm, at 300 K": {"pure": 97.0, "with_defects": 30.0}}, "below_which_half_of_the_heat_is_carried_by_relaxation_times_at_300_K": {"frequency_THz": {"pure": 3.0}, "free_path_nm": {"pure": 440}}, "mean_scattering_rates_of_phonons_at_300_K_per_ns": {"1 THz": {"by_the_defects": 0.39, "by_their_mass_alone": 0.0047, "by_their_bonds_alone": 0.4, "in_the_pure_crystal": 0.88}, "1.5 THz": {"by_the_defects": 2.5, "by_their_mass_alone": 0.025, "by_their_bonds_alone": 2.6, "in_the_pure_crystal": 2.3}, "2 THz": {"by_the_defects": 13, "by_their_mass_alone": 0.083, "by_their_bonds_alone": 15, "in_the_pure_crystal": 5.0}, "3 THz": {"by_the_defects": 260, "by_their_mass_alone": 0.57, "by_their_bonds_alone": 230, "in_the_pure_crystal": 13}, "4 THz": {"by_the_defects": 160, "by_their_mass_alone": 3.6, "by_their_bonds_alone": 160, "in_the_pure_crystal": 39}, "6 THz": {"by_the_defects": 150, "by_their_mass_alone": 12, "by_their_bonds_alone": 170, "in_the_pure_crystal": 56}}}, "lowest_resonance": {"frequency_THz": 2.9}, "the_guest's_neighbours": [{"to": "2 Si", "distance_Å": 1.67, "stretching_constant_eV_per_Å2": 17.8}, {"to": "2 Si", "distance_Å": 3.04, "stretching_constant_eV_per_Å2": 0.8}], "Si's_neighbours_in_the_pure_crystal": [{"to": "4 Si", "distance_Å": 2.35, "stretching_constant_eV_per_Å2": 8.1}], "principal_stiffnesses_against_moving_that_atom_alone_eV_per_Å2": {"O": [2.3, 5.1, 38.9], "Si in the pure crystal": [14.3, 14.3, 14.3]}}, "PBEsol": {"mean_conductivity_at_300_K_without_free_carriers_W_per_m_K": {"pure": 127, "1e17 per cm³": 126, "1e18 per cm³": 120, "1e19 per cm³": 90.9, "1e20 per cm³": 42.6, "1e21 per cm³": 12.9}, "defects_per_cm3_that_lower_it_by": {"a tenth": 1.9e+18, "half": 3.6e+19}, "with_1e20_defects_per_cm3": {"fall_at_300_K_percent": 67, "added_thermal_resistivity_at_300_K_m_K_per_kW": 16, "conductivity_at_300_K_with_part_of_the_scattering_W_per_m_K": {"the change of mass alone": 120, "the change of the bonds alone": 42.5}, "other_conductivities_W_per_m_K": {"at 200 K": {"pure": 231, "with_defects": 57.6}, "at 400 K": {"pure": 87.3, "with_defects": 34.8}, "at 600 K": {"pure": 52.9, "with_defects": 25.9}, "with boundaries that limit free paths to 20 nm, at 300 K": {"pure": 15.3, "with_defects": 10.2}, "with boundaries that limit free paths to 100 nm, at 300 K": {"pure": 36.2, "with_defects": 16.2}, "with boundaries that limit free paths to 1000 nm, at 300 K": {"pure": 73.1, "with_defects": 22.6}}, "below_which_half_of_the_heat_is_carried_by_relaxation_times_at_300_K": {"frequency_THz": {"pure": 2.6}, "free_path_nm": {"pure": 540}}, "mean_scattering_rates_of_phonons_at_300_K_per_ns": {"1 THz": {"by_the_defects": 0.97, "by_their_mass_alone": 0.0059, "by_their_bonds_alone": 0.98, "in_the_pure_crystal": 1.1}, "1.5 THz": {"by_the_defects": 8.4, "by_their_mass_alone": 0.031, "by_their_bonds_alone": 8.8, "in_the_pure_crystal": 2.8}, "2 THz": {"by_the_defects": 110, "by_their_mass_alone": 0.11, "by_their_bonds_alone": 150, "in_the_pure_crystal": 6.3}, "3 THz": {"by_the_defects": 170, "by_their_mass_alone": 1.1, "by_their_bonds_alone": 170, "in_the_pure_crystal": 21}, "4 THz": {"by_the_defects": 130, "by_their_mass_alone": 6.2, "by_their_bonds_alone": 130, "in_the_pure_crystal": 66}, "6 THz": {"by_the_defects": 140, "by_their_mass_alone": 16, "by_their_bonds_alone": 130, "in_the_pure_crystal": 84}}}, "lowest_resonance": {"frequency_THz": 2.2}, "the_guest's_neighbours": [{"to": "2 Si", "distance_Å": 1.69, "stretching_constant_eV_per_Å2": 16.1}, {"to": "2 Si", "distance_Å": 2.97, "stretching_constant_eV_per_Å2": 0.6}], "Si's_neighbours_in_the_pure_crystal": [{"to": "4 Si", "distance_Å": 2.35, "stretching_constant_eV_per_Å2": 7.7}], "principal_stiffnesses_against_moving_that_atom_alone_eV_per_Å2": {"O": [1.5, 4.0, 34.8], "Si in the pure crystal": [13.1, 13.1, 13.1]}}}, "agreement": "At 300 K, 1e20 of these defects per cm³ lower the mean conductivity by 63% in r²SCAN, 64% in HSE06 and 67% in PBEsol. So the methods roughly agree on the added resistivity, whose largest value is 1.50 times the smallest. Beside that of the Si that it replaces, the guest's mean stiffness is 9% higher in r²SCAN, 8% higher in HSE06 and 3% higher in PBEsol. In every method the change of the bonds alone scatters more than that of mass. The lowest resonance is at 2.9 THz in r²SCAN, 2.9 THz in HSE06 and 2.2 THz in PBEsol.", "structure": {"host": {"cell_in_Å": {"r²SCAN": {"a": 5.44}, "HSE06": {"a": 5.432}, "PBEsol": {"a": 5.436}}, "sites_in_r²SCAN": [["Si", "8a", 0.125, 0.125, 0.125]], "origin_choice": 2, "starting_structure": "a measured one from the Crystallography Open Database"}, "the_guest's_place_in_r²SCAN_as_fractions_of_the_cell": [0.125, 0.125, 0.329], "nearby_atoms_in_r²SCAN_in_Å_from_the_guest_with_x_along_a_and_y_in_the_plane_of_a_and_b": [["O", 0.0, 0.0, 0.0], ["Si", 1.15, -1.15, 0.39], ["Si", -1.15, 1.16, 0.38], ["Si", 1.25, 1.26, -2.48], ["Si", -1.26, -1.25, -2.48], ["Si", 0.03, 2.73, 1.65], ["Si", -2.73, -0.03, 1.65], ["Si", -0.04, -2.73, 1.65], ["Si", 2.73, 0.04, 1.65], ["Si", 1.38, 1.39, 3.03], ["Si", -1.39, -1.38, 3.03], ["Si", -2.54, 2.54, -1.1], ["Si", 2.54, -2.54, -1.09], ["Si", -2.65, -2.65, -1.16], ["Si", 2.65, 2.65, -1.16]]}, "notes": {"on all the methods": ["These values are for this defect alone, spread at random, with no clusters or precipitates. The higher concentrations may be far more than the crystal can dissolve.", "A charged defect comes with free carriers or with other defects that balance its charge, and their own scattering is left out, as is any heat that carriers conduct. For a shallow dopant, the free carriers can scatter more than the dopant does.", "Scattering by the defect's spin, or by its hopping between equivalent distortions, is left out.", "In r²SCAN the guest has moved 1.1 Å off the site of the Si that it replaces, so it isn't a plain substitution, and is more like an interstitial beside a vacancy.", "Spin–orbit coupling is left out.", "In r²SCAN, the added resistivity at 1e20 per cm³ changes by 2.7% without the finest mesh of wavevectors, by relaxation times, and by 1.5% if the second neighbours' own force constants come from the strain alone.", "In the small supercell, one k-point leaves a force of up to 0.11 eV/Å in r²SCAN on the structure that was relaxed with several. So the defect feels its periodic images strongly there, and the other methods' differences from r²SCAN are less sure.", "The pure crystal's own force constants and scattering rates were calculated once beforehand, in 83 core-hours, which the runs below leave out.", "VASP prints its BRMIX warning once in a charged cell's first, rough run, since that starts from neutral atoms' density. That one is harmless."], "on PBEsol": ["The guest is held so loosely that it would move by 0.18 Å (root mean square) along its softest direction at 300 K, against 0.08 Å in the pure crystal. Harmonic force constants describe that poorly, so these values are rough.", "Its highest filled level lies only 0.28 eV below the lowest empty one of that spin. The force constants are sensitive to that gap, and phonons may also scatter by exciting the electrons, which is left out.", "Left free, it lost some of the symmetry of r²SCAN's structure in the small supercell, but gained only 1 meV by that. The single k-point lacks that symmetry too and is the likely cause, so it was relaxed again with the symmetry held, and that is the structure used."]}, "run_times": ["r²SCAN relaxation in VASP, 3 runs (64 to 216 atoms): 631 to 1,807 s each on 32 vCPUs (AMD EPYC, Intel Xeon).", "r²SCAN relaxation in VASP (64 atoms): 122 s on 16 vCPUs (AMD EPYC).", "r²SCAN force constants in VASP, 2 runs (64 atoms): 470 to 1,464 s each on 16 vCPUs (AMD EPYC).", "the change in the force constants, and the supercell's stability, 4 runs: 2 s each on 4 vCPUs (AMD EPYC).", "r²SCAN force constants in VASP, 5 runs (216 atoms): 1,628 to 3,646 s each on 32 vCPUs (AMD EPYC, Intel Xeon).", "the change in the force constants, matched between the supercells, 3 runs: 1 s each on 4 vCPUs (Intel Xeon).", "the T-matrix, and the Boltzmann equation in phono3py, 3 runs: 300 to 453 s each on 16 vCPUs (AMD EPYC, Intel Xeon).", "the scattering's phase shifts, for any resonances, 3 runs: 65 to 91 s each on 16 vCPUs (AMD EPYC, Intel Xeon).", "HSE06 relaxation in VASP (64 atoms): 580 s on 16 vCPUs (AMD EPYC).", "HSE06 single point, with the orbitals' phases, in VASP (64 atoms): 398 s on 16 vCPUs (AMD EPYC).", "HSE06 force constants in VASP, 5 runs (64 atoms): 781 to 1,016 s each on 16 vCPUs (AMD EPYC, Intel Xeon).", "PBEsol relaxation in VASP, 2 runs (64 atoms): 143 to 168 s each on 16 vCPUs (AMD EPYC, Intel Xeon).", "PBEsol force constants in VASP (64 atoms): 579 s on 16 vCPUs (AMD EPYC)."]}